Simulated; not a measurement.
{"formula": "CdBeSe2", "space_group": "Pna2_1", "property": "Seebeck coefficient against doping and temperature", "of": {"carriers": "electrons"}, "method": {"name": "Boltzmann equation at a constant relaxation time, on r²SCAN's bands with spin–orbit coupling", "program": "The DFT code and BoltzTraP2 26.3.1", "known_error": "In our only tests with gaps over 1 eV in r²SCAN, on three oxides and TiCoSb, whose gaps reach 2.2 eV, it fell short of all 14 measured coefficients, typically by a third. Our checks add no k-points between the lines that a note describes, so a value can occasionally be off by several times what they show, above all where many bands cross near an edge, as in a supercell."}, "notes": ["Each mass is that of one parabolic band with as many electrons and the same conductivity or Seebeck coefficient.", "The values without an axis are for grains of all orientations side by side.", "While one sign of carrier conducts, the coefficient depends on how the relaxation time changes with energy, and not on its length. The second set of values has scattering in proportion to the density of states, which in doped crystals missed measurements by more, nearly always falling short, and sometimes had the wrong sign.", "The highest power factor is sought among the dopings of 10¹⁷ to 10²¹ per cm³ that give the coefficient the carriers' own sign, and leave the Fermi level within 0.5 eV of the gap.", "Doping only moves the Fermi level in the static crystal's bands, which is crude at 10²¹ per cm³. Phonon drag and polarons are left out, and whether the crystal can be so doped or so heated isn't calculated.", "The remaining notes are on the crystal's structure and ground state.", "The gap in r²SCAN is typically 20 to 30% too narrow, by our tests."], "caution": "Some of these results are doubtful; see the notes after them.", "values": {"net_doping_per_cm3": [1e+18, 1e+19, 1e+20, 1e+21], "seebeck_coefficient_microvolt_per_K": {"300 K": [-284, -115, -31, null], "600 K": [-376, -189, -61, null], "900 K": [-432, -241, -91, null]}, "seebeck_coefficient_with_scattering_by_density_of_states_microvolt_per_K": {"300 K": [-237, -77, -8, null], "600 K": [-321, -138, -19, null], "900 K": [-372, -181, -34, null]}, "seebeck_coefficient_by_axis_microvolt_per_K": {"a": {"300 K": [-283, -113, -28, null], "600 K": [-372, -186, -54, null], "900 K": [-426, -234, -80, null]}, "b": {"300 K": [-285, -116, -32, null], "600 K": [-377, -191, -64, null], "900 K": [-435, -244, -98, null]}, "c": {"300 K": [-285, -115, -32, null], "600 K": [-377, -190, -63, null], "900 K": [-434, -242, -92, null]}}, "conductivity_over_relaxation_time_1e18_per_ohm_m_s": {"300 K": [0.14, 1.3, 9.9, null], "600 K": [0.13, 1.2, 9.6, null], "900 K": [0.12, 1.1, 9.1, null]}, "conductivity_over_relaxation_time_by_axis_1e18_per_ohm_m_s": {"a": {"300 K": [0.12, 1.1, 7.6, null], "600 K": [0.11, 1.0, 7.3, null], "900 K": [0.095, 0.91, 6.8, null]}, "b": {"300 K": [0.15, 1.4, 11, null], "600 K": [0.14, 1.3, 11, null], "900 K": [0.13, 1.2, 10, null]}, "c": {"300 K": [0.15, 1.5, 11, null], "600 K": [0.14, 1.4, 11, null], "900 K": [0.13, 1.3, 10, null]}}, "fermi_level_above_the_conduction_band_bottom_eV": {"300 K": [-0.02, 0.08, 0.33, null], "600 K": [-0.09, 0.05, 0.32, null], "900 K": [-0.2, 0.0, 0.3, null]}, "conductivity_mass_in_electron_masses": {"300 K": [0.2, 0.21, 0.28, null], "600 K": [0.22, 0.23, 0.29, null], "900 K": [0.24, 0.25, 0.31, null]}, "seebeck_mass_in_electron_masses": {"300 K": [0.19, 0.2, 0.22, null], "600 K": [0.2, 0.2, 0.22, null], "900 K": [0.21, 0.21, 0.23, null]}, "highest_power_factor_over_relaxation_time_1e10_W_per_m_K2_s": {"300 K": 1.8, "600 K": 4.8, "900 K": 8.4}, "doping_at_that_power_factor_per_cm3": {"300 K": 8e+18, "600 K": 2e+19, "900 K": 4e+19}, "seebeck_coefficient_at_that_power_factor_microvolt_per_K": {"300 K": -131, "600 K": -136, "900 K": -141}, "gap_of_these_bands_eV": 2.27}, "structure": {"cell": {"a": 6.785, "b": 8.032, "c": 6.525}, "sites": [["Cd", "4a", 0.0887, 0.1227, 0], ["Be", "4a", 0.0719, 0.6258, 0.0014], ["Se", "4a", 0.0534, 0.5982, 0.6575], ["Se", "4a", 0.109, 0.1518, 0.5961]], "relaxed_in": "r²SCAN", "starting_structure": "a calculated one from the Alexandria database"}, "ground_state": {"method": "r²SCAN", "program": "dft", "energy_above_hull_meV_per_atom": 26, "magnetic_order": "none"}, "notes_on_the_results": {"notes": ["The bands have a gap of 2.27 eV, against a gap of 2.38 eV without spin–orbit coupling.", "Within 0.3 eV of their bottom, the conduction bands have minima at Γ (one valley).", "The sums count the calculated bands' states within 1.2 eV of the band edges, with BoltzTraP2's limit on the Fermi function's argument (fd._FD_XMAX) set to 60. For the second set, our script finds the mean squared velocity at each energy in bins of 0.005 meV, on up to eight randomly shifted k-meshes.", "BoltzTraP2 interpolated the bands from 348 k-points that symmetry leaves distinct, and misses further points near the edges by about 1 meV. The crystal's lattice planes lie up to 8.0 Å apart, so each k-point near a band edge was put on a line of 12 across the zone, at right angles to those planes. As a check, the sums were repeated with lines of half as many, and with a Fourier series that is smoother from one line to the next, each time with other random shifts. That changes the given tables of Seebeck coefficients and conductivities by 5% or less, with a coefficient's size taken as at least 86 μV/K and at most 500.", "A null Seebeck coefficient at one doping is where the Fermi level would lie over 0.5 eV beyond the gap, which wasn't calculated."]}, "run_times": {"this_property": ["r²SCAN+SOC single point with band energies, 4 runs (16 atoms, 36 k-points): from 23 s (bands at 4 k-points) to 72 s (bands at 54 k-points) on 16 vCPUs (AMD EPYC), summing to 3.2 min.", "r²SCAN+SOC single point with band energies, 2 runs (16 atoms, 36 k-points, bands at 130 k-points): 5.2 to 6.2 min each on 16 vCPUs (Intel Xeon).", "BoltzTraP2, band interpolation and Boltzmann transport, 3 runs (16 atoms, 20 bands): from 17 s to 30 s (both of those: 348 irreducible k-points) on 4 vCPUs (AMD EPYC), summing to 73 s.", "BoltzTraP2, band interpolation and search for valleys (16 atoms, 20 bands, 94 irreducible k-points): 7 s on 4 vCPUs (Intel Xeon).", "Together these used 4.0 vCPU-hours."]}}